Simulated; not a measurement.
{"formula": "C7H8BiBr3Te", "space_group": "P2_1/c", "property": "refractive index and optical absorption", "method": {"name": "r²SCAN+rVV10 by independent particles, moved to HSE06's gap, without excitons, local fields, phonons or spin–orbit coupling", "program": "dft", "known_error": "In our tests on 54 crystals with direct gaps over 1.2 eV, it missed the refractive index measured below the gap by 3% on average, while Abbe numbers were about a quarter too high, and absorption near the edge was often only half the measured."}, "notes": ["Local fields would lower the index and the absorption most for light polarised perpendicular to its chains. If p, d or f levels of Bi and Te form a band edge, spin–orbit coupling mixes them, which can brighten a weak or forbidden transition, though not one that parity forbids, and can shrink the spread between polarisations.", "The onsets share the error of HSE06's gap. In our tests on 56 compounds of Tl, Pb or Bi, HSE06 without spin–orbit coupling missed the measured gap by 0.5 eV on average, and was usually too wide.", "Coordinates of k are in the reciprocal axes of the conventional cell.", "The remaining notes are on the crystal's structure and ground state.", "Without spin–orbit coupling, the gap in r²SCAN+rVV10 of a compound of Pb, Bi or Po can be far wider than the real one, as it is in PbTe and Bi₂Te₃.", "With spin–orbit coupling a gap in r²SCAN+rVV10 is usually too narrow, so it needn't be nearer the real one than the gap without."], "caution": "Some of these results are doubtful; see the notes after them.", "values": {"refractive_index_at_long_wavelengths": 2.1, "electronic_permittivity": 4.42, "refractive_index_at_589_nm": 2.23, "refractive_index_at_589_nm_by_polarisation": {"at 46° from a": 2.17, "along b": 2.2, "at 35° from c": 2.33}, "birefringence_at_long_wavelengths": 0.087, "birefringence_at_589_nm": 0.167, "abbe_number": 10, "onset_of_direct_absorption_at_1_per_μm_eV": 3.4, "onset_above_band_gap_eV": 0.17, "onset_of_direct_absorption_at_10_per_μm_eV": 3.5, "direct_absorption_at_589_nm_per_μm": 0, "efficiency_of_an_ideal_solar_cell_0.5_μm_thick_by_direct_absorption_percent": 1.8}, "structure": {"cell": {"a": 8.417, "b": 6.745, "c": 22.68, "beta": 100.33}, "sites": [["Bi", "4e", 0.0197, 0.2437, 0.4475], ["C", "4e", 0.1391, 0.621, 0.3335], ["C", "4e", 0.256, 0.2135, 0.2812], ["C", "4e", 0.2916, 0.0619, 0.2441], ["C", "4e", 0.3389, 0.2223, 0.3401], ["C", "4e", 0.4074, 0.58, 0.7656], ["C", "4e", 0.4558, 0.0814, 0.362], ["C", "4e", 0.4893, 0.5702, 0.8245], ["H", "4e", 0.0372, 0.5275, 0.3148], ["H", "4e", 0.2069, 0.668, 0.2994], ["H", "4e", 0.1657, 0.1775, 0.7635], ["H", "4e", 0.1005, 0.7517, 0.8567], ["H", "4e", 0.2295, 0.0555, 0.198], ["H", "4e", 0.4186, 0.1785, 0.6586], ["H", "4e", 0.4331, 0.698, 0.7363], ["H", "4e", 0.4779, 0.589, 0.0923], ["Te", "4e", 0.2981, 0.0461, 0.8987], ["Br", "4e", 0.1018, 0.6087, 0.1627], ["Br", "4e", 0.1788, 0.0887, 0.069], ["Br", "4e", 0.2378, 0.5829, 0.9815]], "relaxed_in": "r²SCAN+rVV10", "starting_structure": "a measured one from the Crystallography Open Database"}, "ground_state": {"method": "r²SCAN+rVV10", "program": "dft", "energy_above_hull_meV_per_atom": 131, "magnetic_order": "none"}, "notes_on_the_results": {"notes": ["Every transition is moved up by 0.47 eV, which makes the least direct gap 3.24 eV, as in HSE06. That is also its band gap, to within 0.02 eV.", "The transition across r²SCAN+rVV10's least direct gap, at a point near k = (0, 0.47, 0), is weak: its Kane energy 2|p|²/m is 0.02 eV, as a mean over polarisations. Several states lie at each end, and the Kane energy is summed over those at one end. The first transition at that point whose mean Kane energy is 1 eV or more lies 0.27 eV higher.", "Some polarisation reaches 1 per μm at 3.34 eV, and at 3.80 eV all of them do, a spread of 0.47 eV. The first polarisation lies at 32° from a and the last at 45° from c, 88° apart.", "Up to 10 eV, the mean ε₂, smoothed by 0.1 eV, has peaks of 6.4 at 3.7 eV, 7.5 at 5.1 eV and 2.0 at 7.9 eV.", "Spin–orbit coupling, which is left out, narrows the least direct gap by 0.56 eV, and may move the onsets by as much. The Abbe number would be lower, with the edge so near to blue light. A solar cell's efficiency could be far from this one.", "The remaining notes are on the crystal's structure and ground state.", "The ground state's band edges weren't searched for again with spin–orbit coupling, so its gap with that may be too wide."]}, "run_times": {"this_property": ["HSE06 single point with band energies (80 atoms, 6 k-points, bands at 8 k-points): 64 s on 32 vCPUs (AMD EPYC).", "r²SCAN+rVV10 single point with independent-particle optics (80 atoms, 18 k-points, 434 bands, k·p interpolation between the k-points): 88 s on 16 vCPUs (AMD EPYC).", "r²SCAN+rVV10 single point with independent-particle optics (80 atoms, 18 k-points, 1 k-point for the optics, 130 empty bands): 70 s on 16 vCPUs (AMD EPYC).", "Together these used 76 vCPU-minutes."]}}